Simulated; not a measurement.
{"formula": "Sm2OS2", "space_group": "P2_1/c", "property": "electronic permittivity and Born charges", "method": {"name": "HSE06 perturbation theory, with the ions held, on the structure from r²SCAN", "program": "our DFT code", "known_error": "In our tests of HSE06 on 19 crystals without moments, the electronic permittivity was typically 2% from the measured one, and at worst 35% too low, but no tested crystal had 4f in the core."}, "notes": ["The indices and the reflectance, at normal incidence, hold well below the gap and above the vibrations, and the polarisability is by Clausius and Mossotti's relation. A single permittivity is a mean over directions, and the single index and the reflectance follow from the mean electronic permittivity. The principal indices are listed lowest first, and the birefringence is their spread.", "Tensors have x along a and y in the plane of a and b, and a Born tensor is that of the atom at its site's listed position, with a row for each direction of the field. An element's sites are numbered in the structure's order.", "The structure's stability wasn't tested in HSE06.", "The remaining notes are on the crystal's structure and ground state.", "Sm is calculated as trivalent, with its 4f electrons held in the core, so their moment and levels are left out. Its PAW file is pslibrary's, regenerated with an added f projector that was set by agreement with VASP.", "Sm's empty 4f level may really lie below the conduction band, and narrow the gap.", "The gap in r²SCAN is usually too narrow, unless a real 4f level lies inside it."], "caution": "Some of these results are doubtful; see the notes after them.", "values": {"electronic_permittivity": 5.58, "refractive_index": 2.36, "principal_refractive_indices": [2.313, 2.377, 2.396], "birefringence": 0.083, "reflectance_below_the_gap": 0.164, "electronic_polarisability_Å3_per_formula_unit": 14.9, "electronic_permittivity_tensor": [[5.53, 0, -0.2], [0, 5.65, 0], [-0.2, 0, 5.56]], "born_charges_e": [{"site": "Sm1", "mean": 4.03, "tensor": [[4.0, 0.23, -0.26], [0.17, 4.0, -0.09], [-0.15, -0.04, 4.1]]}, {"site": "Sm2", "mean": 3.91, "tensor": [[3.88, -0.03, -0.08], [0.13, 4.14, -0.02], [-0.1, -0.07, 3.71]]}, {"site": "O", "mean": -2.91, "tensor": [[-2.98, 0.18, 0.04], [0.21, -2.97, 0.08], [-0.04, 0.08, -2.78]]}, {"site": "S1", "mean": -2.55, "tensor": [[-2.56, -0.18, 0.38], [-0.19, -2.47, -0.19], [0.29, -0.18, -2.62]]}, {"site": "S2", "mean": -2.48, "tensor": [[-2.33, -0.2, -0.09], [-0.12, -2.7, 0.19], [0, 0.35, -2.41]]}]}, "structure": {"cell": {"a": 8.442, "b": 7.071, "c": 6.998, "beta": 99.01}, "sites": [["Sm", "4e", 0.079, 0.1389, 0.3173], ["Sm", "4e", 0.362, 0.5549, 0.249], ["O", "4e", 0.117, 0.0875, 0.6493], ["S", "4e", 0.1777, 0.6401, 0.5681], ["S", "4e", 0.4224, 0.2237, 0.4706]], "relaxed_in": "r²SCAN", "starting_structure": "a calculated one from the Materials Project"}, "ground_state": {"method": "r²SCAN", "program": "our DFT code", "energy_above_hull_meV_per_atom": 4, "magnetic_order_without_4f_moments": "none"}, "notes_on_the_results": {"notes": ["The field's k-mesh was a little too coarse. So HSE06's response is corrected by two thirds of the change that r²SCAN shows from that mesh to a converged one, since HSE06's electronic permittivity changed by about that share in our tests. Uncorrected, the mean electronic permittivity is 5.48.", "The remaining notes are on the crystal's structure and ground state.", "Learned potentials relaxed some other structures of this formula and put them higher, and DFT didn't calculate them, so one may still be lower."]}, "run_times": {"this_property": ["Our DFT code, HSE06 single point (20 atoms, 12 k-points): 52 s on 16 vCPUs (AMD EPYC).", "Our DFT code, HSE06 DFPT permittivity and Born charges with their ground state (20 atoms, 12 k-points): 6.6 min on 32 vCPUs (Intel Xeon).", "Our DFT code, r²SCAN DFPT permittivity and Born charges with their ground state, 2 runs (20 atoms): 60 s (12 k-points) and 9.7 min (40 k-points, 192-point k-mesh for the field's response in a reduced basis) on 16 vCPUs (Intel Xeon).", "Together these used 6.6 vCPU-hours."]}}